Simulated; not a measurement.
{"formula": "Rh2PtSb", "space_group": "Immm", "property": "Bader charges", "method": {"name": "r²SCAN, with Bader's analysis of the density", "program": "our DFT code", "known_error": "In our tests on over 100 crystals, our DFT code's and VASP's mean charges of an element differed by 0.01 e in the median, and by about 0.3 e at most, in perchlorates, where our DFT code's match a calculation with all the electrons."}, "notes": ["A Bader charge is not an oxidation state: in a salt it's usually smaller, and in an alloy it also counts how the atoms share the space.", "Our own script averages the atoms' charges, and gives any maximum of the density on a bond between two like atoms of a non-metal or metalloid to those atoms.", "Electrons between the atoms, as in an electride, count as an atom's unless the density has a maximum there.", "The values leave out spin–orbit coupling."], "caution": "The crystal's structure or ground state is in some doubt; see the notes after the results.", "values": {"mean_charges_e": {"Rh": -0.15, "Pt": -0.47, "Sb": 0.77}, "mean_basin_volumes_Å3": {"Rh": 14.9, "Pt": 17.1, "Sb": 15.6}}, "structure": {"cell": {"a": 4.009, "b": 4.2, "c": 7.438}, "sites": [["Rh", "4i", 0, 0, 0.2601], ["Pt", "2b", 0, 0.5, 0.5], ["Sb", "2d", 0.5, 0, 0.5]], "relaxed_in": "r²SCAN", "starting_structure": "a calculated one from the Alexandria database"}, "ground_state": {"method": "r²SCAN", "program": "our DFT code", "energy_above_hull_meV_per_atom": 89, "magnetic_order": "none"}, "notes_on_the_results": {"notes": ["The remaining notes are on the crystal's structure and ground state.", "Another structure of this formula, one from Alexandria in space group P4/mmm, lies 75 meV per atom below the crystal."]}, "run_times": {"this_property": ["Our DFT code, r²SCAN single point with Bader charges (4 atoms, 3,456 k-points): 53 s on 4 vCPUs (Intel Xeon)."]}}